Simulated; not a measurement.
{"formula": "RbCrP2Se4S3", "space_group": "C2", "property": "relaxed structure and formation energy", "method": {"name": "r²SCAN+rVV10", "program": "dft"}, "notes": ["A learned potential took the relaxation's first steps, and DFT finished it. No distortion of lower symmetry was looked for, except any that an order of spins or orbitals brings, so the crystal may be unstable against one.", "The hull is built from a list of measured and predicted phases of these elements, in the same method. Most of those were relaxed by a learned potential and then loosely by DFT, which in a few left the potential's cell as it was.", "In our tests the cohesive energies of 22 transition metals missed by 0.4 eV per atom on average, and a compound carries its elements' errors in proportion.", "A label such as Se1 counts that element's sites, in the structure's order.", "The formation energy is relative to bcc Rb, antiferromagnetic bcc Cr, black P (measured enthalpies usually start from red P or else from white P, which lies higher), trigonal Se and orthorhombic S₈.", "Our list of phases has no other structure of this formula, so none was compared.", "Its gap is called direct or indirect in the zone of the magnetic cell, which is twice as large as the crystal's primitive cell and folds its bands.", "Without a U, the gap in r²SCAN+rVV10 of a compound with moments on an open d shell can be several times too narrow.", "r²SCAN+rVV10 can choose the wrong magnetic order, or give one to a crystal that really has none."], "structure": {"cell": {"a": 8.859, "b": 9.838, "c": 6.584, "beta": 99.54}, "sites": [["Rb", "2a", 0, 0, 0], ["Cr", "2b", 0, 0.5749, 0.5], ["P", "4c", 0.1978, 0.2365, 0.5765], ["Se", "4c", 0.1548, 0.6034, 0.2117], ["Se", "4c", 0.1852, 0.7508, 0.6896], ["S", "2b", 0, 0.1088, 0.5], ["S", "4c", 0.148, 0.4073, 0.7211]], "relaxed_in": "r²SCAN+rVV10", "before_relaxation": {"source": "a calculated one from the Open Quantum Materials Database", "space_group": "C2", "cell": {"a": 8.939, "b": 10.006, "c": 6.859, "beta": 99.13}, "sites": [["Rb", "2a", 0, 0, 0], ["Cr", "2b", 0, 0.5784, 0.5], ["P", "4c", 0.1975, 0.2435, 0.5736], ["Se", "4c", 0.1553, 0.6097, 0.223], ["Se", "4c", 0.1794, 0.7515, 0.6823], ["S", "2b", 0, 0.1182, 0.5], ["S", "4c", 0.149, 0.4141, 0.7093]]}}, "values": {"formation_energy_eV_per_atom": -0.611, "energy_above_hull_meV_per_atom": 3, "cohesive_energy_eV_per_atom": 3.49, "band_gap_eV": 1.84, "gap_is_direct": false, "least_direct_gap_eV": 1.9, "density_g_per_cm3": 3.59, "volume_Å3_per_atom": 25.72, "magnetic_order": "antiferromagnetic", "kind_of_order_is_decided_in_this_method": true, "net_moment_μB_per_formula_unit": 0.0, "dimensions_of_bonding": 3, "is_polar": true, "nearest_neighbours_Å": {"P–S": 2.02, "P–Se": 2.18, "Cr–S": 2.43, "Rb–S": 3.46}, "neighbours": {"Rb": "4 S (2 at 3.46 and 2 at 3.47 Å) and 6 Se (2 at 3.71, 2 at 3.74 and 2 at 4.02 Å) [2 more Se at 4.29 Å]", "Cr": "2 S at 2.43 Å and 4 Se (2 at 2.53 and 2 at 2.56 Å) [CrS₂Se₄ octahedron, angles 85 to 103°]", "P": "2 S at 2.02 and 2.15 Å and 2 Se at 2.18 Å", "Se1": "1 P at 2.18 Å, 1 Cr at 2.53 Å (P–Se–Cr 86°) and 1 Rb at 3.71 Å", "Se2": "1 P at 2.18 Å, 1 Cr at 2.56 Å (P–Se–Cr 85°) and 2 Rb at 3.74 and 4.02 Å", "S1": "2 P at 2.15 Å (108° apart) and 2 Rb at 3.46 Å", "S2": "1 P at 2.02 Å, 1 Cr at 2.43 Å (P–S–Cr 115°) and 1 Rb at 3.47 Å"}, "shortest_distances_of_other_pairs_Å": {"Rb–P": 4.23}, "lowest_mixture_of_other_formulas": [{"formula": "RbCrP2Se7", "space_group": "C2", "share_of_atoms": 0.571, "formation_energy_eV_per_atom": -0.526, "structure_is_from": "OQMD"}, {"formula": "RbCrP2S7", "space_group": "C2", "share_of_atoms": 0.429, "formation_energy_eV_per_atom": -0.731, "structure_is_from": "OQMD"}], "energy_above_that_mixture_meV_per_atom": 3}, "notes_on_the_results": {"notes": ["Through its 4 Se and 2 S, Cr shares edges with 2 P, and corners with 2 P. Through its 2 Se and 2 S, P shares an edge with 1 Cr, and corners with 1 Cr and 1 P (P–S–P 108°). That count leaves out Rb."], "on_the_method": {"known_error": "On compounds with a large volume per atom in our tests, it missed measured formation enthalpies by 0.06 eV per atom and volumes by 1.7% on average. Its competing phases and elements may have used any of our builds. Put on one zero, their energies agreed within 0.13 meV per atom in nine of ten, but about one magnetic run in fifty ended in another state."}}, "run_times": {"relaxation_and_ground_state": ["The learned potential PET-OMat, first guess at the structure, which DFT may not use (11 atoms): 12 s on 4 vCPUs (AMD EPYC).", "r²SCAN+rVV10 single point, 9 runs: from 13 s (11 atoms, 24 k-points, light settings) to 30 s (22 atoms, 12 k-points, spin-polarised, light settings) on 4 vCPUs, summing to 3.4 min.", "r²SCAN+rVV10 single point, 4 runs (spin-polarised): from 6 s (22 atoms, 12 k-points, light settings) to 20 s (22 atoms, 75 k-points) on 16 vCPUs (AMD EPYC), summing to 46 s.", "r²SCAN+rVV10 relaxation (11 atoms, 36 k-points, spin-polarised, 8 steps): 36 s on 16 vCPUs (AMD EPYC).", "r²SCAN+rVV10 single point with band energies, 2 runs (22 atoms, 75 k-points, spin-polarised): 38 s (bands at 40 k-points) and 76 s (bands at 69 k-points) on 16 vCPUs.", "Together these used 66 vCPU-minutes."]}}